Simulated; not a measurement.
{"formula": "Sc2Rh5GaB2", "space_group": "P4/mbm", "property": "relaxed structure and formation energy", "method": {"name": "r²SCAN", "program": "dft", "known_error": "On alloys and other crystals with few anions or none in our tests, it missed measured formation enthalpies by 0.05 eV per atom and volumes by 1.5% on average. Its competing phases and elements may have used one too. Put on one zero, their energies agreed within 0.13 meV per atom in nine of ten, but about one magnetic run in fifty ended in another state."}, "notes": ["A learned potential took the relaxation's first steps, and DFT finished it. No distortion of lower symmetry was looked for, except any that an order of spins or orbitals brings, so the crystal may be unstable against one.", "The hull is built from a list of measured and predicted phases of these elements, in the same method. Most of those were relaxed by a learned potential and then loosely by DFT, which in a few left the potential's cell as it was.", "In our tests the cohesive energies of 22 transition metals missed by 0.4 eV per atom on average, and a compound carries its elements' errors in proportion.", "The states at the Fermi level are averaged over about 0.1 eV.", "A label such as Rh1 counts that element's sites, in the structure's order.", "Our list of phases has no other structure of this formula, so none was compared."], "values": {"formation_energy_eV_per_atom": -0.96, "energy_above_hull_meV_per_atom": 0, "cohesive_energy_eV_per_atom": 6.01, "band_gap_eV": 0.0, "states_at_fermi_level_per_eV_per_atom": 0.25, "unenhanced_sommerfeld_coefficient_mJ_per_K2_per_mol_of_atoms": 0.58, "density_g_per_cm3": 8.81, "volume_Å3_per_atom": 13.11, "magnetic_order": "none", "dimensions_of_bonding": 3, "is_polar": false, "nearest_neighbours_Å": {"Rh–B": 2.18, "Rh–Ga": 2.6, "Sc–B": 2.63}, "neighbours": {"Sc": "3 B (1 at 2.63 and 2 at 2.81 Å), 10 Rh (2 at 2.75, 4 at 2.83 and 4 at 2.92 Å) and 2 Sc at 3.06 Å", "Rh1": "4 B at 2.24 Å, 6 Rh (4 at 2.71 and 2 at 3.06 Å) and 4 Sc at 2.75 Å", "Rh2": "2 B at 2.18 Å (89° apart), 2 Ga at 2.60 Å, 6 Rh at 2.71 to 3.06 Å and 4 Sc (2 at 2.83 and 2 at 2.92 Å)", "Ga": "8 Rh at 2.60 Å [cube]", "B": "6 Rh (4 at 2.18 and 2 at 2.24 Å) and 3 Sc (1 at 2.63 and 2 at 2.81 Å)"}, "shortest_distances_of_other_pairs_Å": {"Ga–Ga": 3.06, "Sc–Ga": 3.42}, "lowest_mixture_of_other_formulas": [{"formula": "ScRh3B", "space_group": "Pm-3m", "share_of_atoms": 0.538, "formation_energy_eV_per_atom": -0.801, "structure_is_from": "the Materials Project"}, {"formula": "ScRh2Ga", "space_group": "Fm-3m", "share_of_atoms": 0.169, "formation_energy_eV_per_atom": -1.038, "structure_is_from": "the Materials Project"}, {"formula": "ScRh4Ga3", "space_group": "R-3m", "share_of_atoms": 0.154, "formation_energy_eV_per_atom": -0.897, "structure_is_by_analogy": true}, {"formula": "Sc2RhB6", "space_group": "Pbam", "share_of_atoms": 0.139, "formation_energy_eV_per_atom": -0.787, "structure_is_from": "the Materials Project"}], "energy_above_that_mixture_meV_per_atom": -106}, "measured": ["Measured at an unlisted temperature: a = 9.253 Å and c = 3.050 Å (Nagelschmitz et al., Zeitschrift für anorganische und allgemeine Chemie, 2001; COD 1510699). The relaxed volume is 0.4% larger. In the measured cell, the relaxed fractional coordinates put every atom within 0.01 Å of its measured place.", "Measured: volume 13.06 Å³/atom (diffraction)."], "structure": {"cell": {"a": 9.256, "c": 3.06}, "sites": [["Sc", "4g", 0.1746, 0.6746, 0], ["Rh", "2c", 0, 0.5, 0.5], ["Rh", "8j", 0.0711, 0.2164, 0.5], ["Ga", "2a", 0, 0, 0], ["B", "4g", 0.3753, 0.8753, 0]], "relaxed_in": "r²SCAN", "before_relaxation": {"source": "a measured one from the Crystallography Open Database", "space_group": "P4/mbm", "cell": {"a": 9.253, "c": 3.05}, "sites": [["Sc", "4g", 0.1752, 0.6752, 0], ["Rh", "2c", 0, 0.5, 0.5], ["Rh", "8j", 0.0706, 0.2159, 0.5], ["Ga", "2a", 0, 0, 0], ["B", "4g", 0.375, 0.875, 0]]}}, "notes_on_the_results": {"notes": ["The formation energy is relative to hcp Sc (ferromagnetic in r²SCAN, unlike the real metal; the moments lower it by about 40 meV per atom), fcc Rh, α-Ga and α-rhombohedral B.", "The relaxed crystal is itself among the listed phases, one from the Materials Project, and the Materials Project or the COD lists a sample in its space group.", "No lower state came from starting with parallel spins.", "It has no gap, as the valence and conduction bands overlap, by at least 0.43 eV."]}, "run_times": {"relaxation_and_ground_state": ["r²SCAN single point, 4 runs (20 atoms): from 15 s (126 k-points, light settings) to 28 s (126 k-points, spin-polarised, light settings) on 4 vCPUs (AMD EPYC), summing to 90 s.", "r²SCAN single point (20 atoms, 320 k-points): 8 s on 16 vCPUs (AMD EPYC).", "r²SCAN relaxation, 2 runs (20 atoms): 12 s (144 k-points, 5 steps) and 19 s (320 k-points, 4 steps) on 16 vCPUs (AMD EPYC).", "r²SCAN single point with band energies, 4 runs (20 atoms, 162 k-points): from 7 s (bands at 30 k-points) to 31 s (bands at 293 k-points) on 16 vCPUs (AMD EPYC), summing to 65 s.", "Together these used 34 vCPU-minutes."]}}